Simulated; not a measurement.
{"material": "amorphous Sr₀.₇Tb₀.₃O₁.₁₅ on 4H-SiC", "family": "amorphous insulators on GaN and silicon carbide", "design": {"channel": "4H-SiC", "host": "Sr", "guest": "Tb", "share": 0.3, "nitrogen": 0}, "what": "one periodic stack of amorphous Sr₀.₇Tb₀.₃O₁.₁₅ and 4H-SiC(0001), with two interfaces", "formula": "Sr28Tb12C120H24O58Si120", "method": "Quenched from the melt with the learned potential PET-MAD, and partly relaxed in r²SCAN (our DFT code) with the channel's inner planes held. The barriers use this stack's line-up, HSE06 edges for the channel, and dielectric-dependent PBE0 edges for the vibrating glass. The channel is two mirrored halves, whose backs are capped with hydrogen and face each other across a gap.", "check_against_measurements": {"summary": "Barriers for holes were compared with 18 photoemission values from three groups, mostly of simple oxides on GaN. A change of insulator within one group's values was 0.63 eV off, against 1.03 eV for predicting no change, but among the metal oxides alone it was hardly better than predicting no change. Barriers for electrons failed the same check (1.6 eV off, no better than no change), and oxynitrides, the interface's own dipole and the other properties are unchecked.", "properties": {"barrier for holes": {"bar": "missed, with an error in a change of 0.63 eV, where 0.5 was allowed and predicting no change gives 1.03", "least_change_taken_as_resolved": "0.65 eV"}}, "failed": {"barrier for electrons": "an error in a change of 1.63 eV, against a bar of 0.50 and 1.60 for predicting no change"}}, "known_limit": "Against 12 measured cases on GaN and SiC, ten of this method's conduction edges were within about 0.8 eV, as often high as low. MgO's was about 3 eV too low, and that of an oxide of Al and Ti 1.5 eV too high. So a change in the barrier for electrons between insulators was no better than predicting none. Where our DFT code holds a lanthanide's 4f shell in the core, it uses pslibrary's PAW files with an added f projector. That projector was set by agreement with VASP, so a repeat in VASP isn't wholly independent.", "caveats": ["The learned potential treated Tb as Y. DFT has Tb with its 4f shell in the core, so the edges leave out any 4f levels.", "By our own rule, a cell is partly crystallised if its cations' strongest Bragg peak is over half a perfect crystal's. Glassy ones have 0.15 to 0.4 of it, and some lie between.", "The hybrid's gaps of these glasses can miss those of real films by about 2 eV either way. Silica's is 9.9 eV against a measured 8.9 (Afanas'ev and Stesmans, 2000), and MgO's barriers on GaN are 2.3 eV for holes and 0.1 for electrons, against a measured 1.2 and 2.8 (Supardan and colleagues, 2019)."], "quench_ps": 13.8, "partly_crystallised": false, "strongest_bragg_peak_of_the_cations": 0.371, "barriers_ev": {"electrons": 0.414, "holes": 1.103}, "r2scan_gap_at_one_k_point_ev": 0.783, "largest_force_left_ev_angstrom": 0.065, "structure_from_learned_potential": {"lattice_angstrom": [[9.228, 5.328, 0.0], [-9.228, 5.328, 0.0], [0.0, 0.0, 48.981]], "sites_fractional": [["Si", 0.0031, 0.503, 0.5492], ["Si", 0.1635, 0.8387, 0.5598], ["Si", 0.9972, 0.0025, 0.5601], ["Si", 0.175, 0.3369, 0.5609], ["Si", 0.3314, 0.6674, 0.5605], ["Si", 0.3342, 0.1672, 0.5514], ["Si", 0.5009, 0.5021, 0.5619], ["Si", 0.6659, 0.8351, 0.5613], ["Si", 0.5038, 0.0039, 0.5605], ["Si", 0.668, 0.333, 0.5612], ["Si", 0.8371, 0.6697, 0.5612], ["Si", 0.8362, 0.1727, 0.5612], ["C", 0.1681, 0.6734, 0.546], ["C", 0.3343, 0.9998, 0.5462], ["C", 0.1664, 0.1678, 0.5463], ["C", 0.336, 0.5026, 0.5471], ["C", 0.4989, 0.8344, 0.5474], ["C", 0.5027, 0.3356, 0.5471], ["C", 0.6686, 0.6673, 0.5481], ["C", 0.8327, 0.0044, 0.5474], ["C", 0.6699, 0.1701, 0.5471], ["C", 0.8328, 0.5005, 0.5467], ["C", 0.9984, 0.8366, 0.5466], ["C", 0.006, 0.3354, 0.5468], ["Si", 0.1679, 0.6688, 0.5072], ["Si", 0.3335, 0.9993, 0.5074], ["Si", 0.166, 0.1668, 0.5074], ["Si", 0.3346, 0.501, 0.5087], ["Si", 0.5005, 0.8334, 0.5088], ["Si", 0.5011, 0.3344, 0.5078], ["Si", 0.6669, 0.6674, 0.5092], ["Si", 0.8321, 0.0, 0.5088], ["Si", 0.6673, 0.1666, 0.5086], ["Si", 0.832, 0.5, 0.5075], ["Si", 0.9988, 0.8338, 0.5084], ["Si", 0.001, 0.3324, 0.5075], ["C", 0.1667, 0.5, 0.4953], ["C", 0.3333, 0.8333, 0.4953], ["C", 0.1667, 1.0, 0.4953], ["C", 0.3333, 0.3333, 0.4953], ["C", 0.5, 0.6667, 0.4953], ["C", 0.5, 0.1667, 0.4953], ["C", 0.6667, 0.5, 0.4953], ["C", 0.8333, 0.8333, 0.4953], ["C", 0.6667, 1.0, 0.4953], ["C", 0.8333, 0.3333, 0.4953], ["C", 0.0, 0.6667, 0.4953], ["C", 0.0, 0.1667, 0.4953], ["Si", 0.1667, 0.5, 0.4567], ["Si", 0.3333, 0.8333, 0.4567], ["Si", 0.1667, 1.0, 0.4567], ["Si", 0.3333, 0.3333, 0.4567], ["Si", 0.5, 0.6667, 0.4567], ["Si", 0.5, 0.1667, 0.4567], ["Si", 0.6667, 0.5, 0.4567], ["Si", 0.8333, 0.8333, 0.4567], ["Si", 0.6667, 1.0, 0.4567], ["Si", 0.8333, 0.3333, 0.4567], ["Si", 0.0, 0.6667, 0.4567], ["Si", 0.0, 0.1667, 0.4567], ["C", 0.1667, 0.6667, 0.4438], ["C", 0.3333, 0.0, 0.4438], ["C", 0.1667, 0.1667, 0.4438], ["C", 0.3333, 0.5, 0.4438], ["C", 0.5, 0.8333, 0.4438], ["C", 0.5, 0.3333, 0.4438], ["C", 0.6667, 0.6667, 0.4438], ["C", 0.8333, 0.0, 0.4438], ["C", 0.6667, 0.1667, 0.4438], ["C", 0.8333, 0.5, 0.4438], ["C", 0.0, 0.8333, 0.4438], ["C", 0.0, 0.3333, 0.4438], ["Si", 0.1667, 0.6667, 0.4053], ["Si", 0.3333, 0.0, 0.4053], ["Si", 0.1667, 0.1667, 0.4053], ["Si", 0.3333, 0.5, 0.4053], ["Si", 0.5, 0.8333, 0.4053], ["Si", 0.5, 0.3333, 0.4053], ["Si", 0.6667, 0.6667, 0.4053], ["Si", 0.8333, 0.0, 0.4053], ["Si", 0.6667, 0.1667, 0.4053], ["Si", 0.8333, 0.5, 0.4053], ["Si", 0.0, 0.8333, 0.4053], ["Si", 0.0, 0.3333, 0.4053], ["C", 1.0, 0.5, 0.3925], ["C", 0.1667, 0.8333, 0.3925], ["C", 0.0, 0.0, 0.3925], ["C", 0.1667, 0.3333, 0.3925], ["C", 0.3333, 0.6667, 0.3925], ["C", 0.3333, 0.1667, 0.3925], ["C", 0.5, 0.5, 0.3925], ["C", 0.6667, 0.8333, 0.3925], ["C", 0.5, 1.0, 0.3925], ["C", 0.6667, 0.3333, 0.3925], ["C", 0.8333, 0.6667, 0.3925], ["C", 0.8333, 0.1667, 0.3925], ["Si", 1.0, 0.5, 0.3539], ["Si", 0.1667, 0.8333, 0.3539], ["Si", 0.0, 0.0, 0.3539], ["Si", 0.1667, 0.3333, 0.3539], ["Si", 0.3333, 0.6667, 0.3539], ["Si", 0.3333, 0.1667, 0.3539], ["Si", 0.5, 0.5, 0.3539], ["Si", 0.6667, 0.8333, 0.3539], ["Si", 0.5, 1.0, 0.3539], ["Si", 0.6667, 0.3333, 0.3539], ["Si", 0.8333, 0.6667, 0.3539], ["Si", 0.8333, 0.1667, 0.3539], ["C", 0.1667, 0.6667, 0.341], ["C", 0.3333, 0.0, 0.341], ["C", 0.1667, 0.1667, 0.341], ["C", 0.3333, 0.5, 0.341], ["C", 0.5, 0.8333, 0.341], ["C", 0.5, 0.3333, 0.341], ["C", 0.6667, 0.6667, 0.341], ["C", 0.8333, 0.0, 0.341], ["C", 0.6667, 0.1667, 0.341], ["C", 0.8333, 0.5, 0.341], ["C", 0.0, 0.8333, 0.341], ["C", 0.0, 0.3333, 0.341], ["H", 0.1667, 0.6667, 0.3191], ["H", 0.3333, 0.0, 0.3191], ["H", 0.1667, 0.1667, 0.3191], ["H", 0.3333, 0.5, 0.3191], ["H", 0.5, 0.8333, 0.3191], ["H", 0.5, 0.3333, 0.3191], ["H", 0.6667, 0.6667, 0.3191], ["H", 0.8333, 0.0, 0.3191], ["H", 0.6667, 0.1667, 0.3191], ["H", 0.8333, 0.5, 0.3191], ["H", 0.0, 0.8333, 0.3191], ["H", 0.0, 0.3333, 0.3191], ["Si", 0.9992, 0.4971, 0.9985], ["Si", 0.1626, 0.8262, 0.0], ["Si", 0.0051, 0.995, 0.9992], ["Si", 0.1605, 0.3296, 0.9998], ["Si", 0.3354, 0.672, 0.9976], ["Si", 0.3329, 0.1677, 0.009], ["Si", 0.491, 0.4968, 0.9996], ["Si", 0.6713, 0.8293, 0.9971], ["Si", 0.5018, 0.0063, 0.9977], ["Si", 0.6648, 0.3388, 0.9982], ["Si", 0.8382, 0.6667, 0.9987], ["Si", 0.8315, 0.1634, 0.9994], ["C", 0.1667, 0.6639, 0.0124], ["C", 0.3318, 0.9982, 0.0124], ["C", 0.1649, 0.1658, 0.0137], ["C", 0.3279, 0.5002, 0.0122], ["C", 0.5046, 0.8379, 0.0107], ["C", 0.4995, 0.335, 0.0136], ["C", 0.6655, 0.662, 0.0115], ["C", 0.8364, 0.9972, 0.0115], ["C", 0.666, 0.1702, 0.0116], ["C", 0.8336, 0.4992, 0.0122], ["C", 0.0006, 0.8311, 0.0133], ["C", 0.9966, 0.3307, 0.0128], ["Si", 0.1663, 0.6654, 0.0509], ["Si", 0.3332, 0.9985, 0.052], ["Si", 0.1652, 0.1665, 0.0525], ["Si", 0.3322, 0.5011, 0.0509], ["Si", 0.5015, 0.8344, 0.0501], ["Si", 0.5013, 0.3349, 0.0524], ["Si", 0.6666, 0.6664, 0.0505], ["Si", 0.8333, 0.9988, 0.0506], ["Si", 0.6671, 0.1674, 0.0506], ["Si", 0.8337, 0.4998, 0.0508], ["Si", 0.9992, 0.8322, 0.0514], ["Si", 0.9993, 0.3335, 0.0511], ["C", 0.1667, 0.5, 0.0641], ["C", 0.3333, 0.8333, 0.0641], ["C", 0.1667, 1.0, 0.0641], ["C", 0.3333, 0.3333, 0.0641], ["C", 0.5, 0.6667, 0.0641], ["C", 0.5, 0.1667, 0.0641], ["C", 0.6667, 0.5, 0.0641], ["C", 0.8333, 0.8333, 0.0641], ["C", 0.6667, 1.0, 0.0641], ["C", 0.8333, 0.3333, 0.0641], ["C", 0.0, 0.6667, 0.0641], ["C", 0.0, 0.1667, 0.0641], ["Si", 0.1667, 0.5, 0.1028], ["Si", 0.3333, 0.8333, 0.1028], ["Si", 0.1667, 1.0, 0.1028], ["Si", 0.3333, 0.3333, 0.1028], ["Si", 0.5, 0.6667, 0.1028], ["Si", 0.5, 0.1667, 0.1028], ["Si", 0.6667, 0.5, 0.1028], ["Si", 0.8333, 0.8333, 0.1028], ["Si", 0.6667, 1.0, 0.1028], ["Si", 0.8333, 0.3333, 0.1028], ["Si", 0.0, 0.6667, 0.1028], ["Si", 0.0, 0.1667, 0.1028], ["C", 0.1667, 0.6667, 0.1157], ["C", 0.3333, 0.0, 0.1157], ["C", 0.1667, 0.1667, 0.1157], ["C", 0.3333, 0.5, 0.1157], ["C", 0.5, 0.8333, 0.1157], ["C", 0.5, 0.3333, 0.1157], ["C", 0.6667, 0.6667, 0.1157], ["C", 0.8333, 0.0, 0.1157], ["C", 0.6667, 0.1667, 0.1157], ["C", 0.8333, 0.5, 0.1157], ["C", 0.0, 0.8333, 0.1157], ["C", 0.0, 0.3333, 0.1157], ["Si", 0.1667, 0.6667, 0.1542], ["Si", 0.3333, 0.0, 0.1542], ["Si", 0.1667, 0.1667, 0.1542], ["Si", 0.3333, 0.5, 0.1542], ["Si", 0.5, 0.8333, 0.1542], ["Si", 0.5, 0.3333, 0.1542], ["Si", 0.6667, 0.6667, 0.1542], ["Si", 0.8333, 0.0, 0.1542], ["Si", 0.6667, 0.1667, 0.1542], ["Si", 0.8333, 0.5, 0.1542], ["Si", 0.0, 0.8333, 0.1542], ["Si", 0.0, 0.3333, 0.1542], ["C", 1.0, 0.5, 0.167], ["C", 0.1667, 0.8333, 0.167], ["C", 0.0, 0.0, 0.167], ["C", 0.1667, 0.3333, 0.167], ["C", 0.3333, 0.6667, 0.167], ["C", 0.3333, 0.1667, 0.167], ["C", 0.5, 0.5, 0.167], ["C", 0.6667, 0.8333, 0.167], ["C", 0.5, 1.0, 0.167], ["C", 0.6667, 0.3333, 0.167], ["C", 0.8333, 0.6667, 0.167], ["C", 0.8333, 0.1667, 0.167], ["Si", 1.0, 0.5, 0.2056], ["Si", 0.1667, 0.8333, 0.2056], ["Si", 0.0, 0.0, 0.2056], ["Si", 0.1667, 0.3333, 0.2056], ["Si", 0.3333, 0.6667, 0.2056], ["Si", 0.3333, 0.1667, 0.2056], ["Si", 0.5, 0.5, 0.2056], ["Si", 0.6667, 0.8333, 0.2056], ["Si", 0.5, 1.0, 0.2056], ["Si", 0.6667, 0.3333, 0.2056], ["Si", 0.8333, 0.6667, 0.2056], ["Si", 0.8333, 0.1667, 0.2056], ["C", 0.1667, 0.6667, 0.2185], ["C", 0.3333, 0.0, 0.2185], ["C", 0.1667, 0.1667, 0.2185], ["C", 0.3333, 0.5, 0.2185], ["C", 0.5, 0.8333, 0.2185], ["C", 0.5, 0.3333, 0.2185], ["C", 0.6667, 0.6667, 0.2185], ["C", 0.8333, 0.0, 0.2185], ["C", 0.6667, 0.1667, 0.2185], ["C", 0.8333, 0.5, 0.2185], ["C", 0.0, 0.8333, 0.2185], ["C", 0.0, 0.3333, 0.2185], ["H", 0.1667, 0.6667, 0.2403], ["H", 0.3333, 0.0, 0.2403], ["H", 0.1667, 0.1667, 0.2403], ["H", 0.3333, 0.5, 0.2403], ["H", 0.5, 0.8333, 0.2403], ["H", 0.5, 0.3333, 0.2403], ["H", 0.6667, 0.6667, 0.2403], ["H", 0.8333, 0.0, 0.2403], ["H", 0.6667, 0.1667, 0.2403], ["H", 0.8333, 0.5, 0.2403], ["H", 0.0, 0.8333, 0.2403], ["H", 0.0, 0.3333, 0.2403], ["O", 0.4267, 0.082, 0.6514], ["O", 0.3535, 0.896, 0.8457], ["Sr", 0.7354, 0.2834, 0.6967], ["O", 0.1412, 0.3008, 0.9673], ["Sr", 0.5894, 0.5593, 0.8163], ["O", 0.4617, 0.7553, 0.6539], ["Tb", 0.8417, 0.3406, 0.8021], ["O", 0.4936, 0.5344, 0.9093], ["O", 0.3523, 0.3674, 0.795], ["O", 0.8099, 0.4183, 0.6504], ["O", 0.5645, 0.4125, 0.8545], ["O", 0.1165, 0.0738, 0.6457], ["Sr", 0.6638, 0.176, 0.6291], ["O", 0.5014, 0.0188, 0.5928], ["O", 0.6809, 0.8188, 0.9638], ["Sr", 0.044, 0.4132, 0.7418], ["O", 0.1167, 0.7905, 0.6492], ["Sr", 0.1547, 0.1282, 0.7592], ["O", 0.6754, 0.3458, 0.5938], ["Sr", 0.4119, 0.7586, 0.7028], ["O", 0.6427, 0.1221, 0.7958], ["Tb", 0.0099, 0.1932, 0.6266], ["Tb", 0.0174, 0.3025, 0.8822], ["O", 0.3018, 0.6571, 0.5925], ["O", 0.0713, 0.5004, 0.9036], ["O", 0.0323, 0.7257, 0.8492], ["O", 0.199, 0.123, 0.7086], ["O", 0.816, 0.539, 0.9147], ["O", 0.562, 0.2969, 0.7267], ["Sr", 0.3361, 0.847, 0.6251], ["O", 0.6629, 0.8364, 0.5938], ["O", 0.6289, 0.7854, 0.7974], ["O", 0.4691, 0.4774, 0.967], ["Tb", 0.657, 0.5623, 0.9404], ["Tb", 0.1799, 0.383, 0.8141], ["Sr", 0.14, 0.7504, 0.8043], ["O", 0.6819, 0.414, 0.7985], ["O", 0.8078, 0.0776, 0.6511], ["O", 0.2343, 0.4191, 0.8582], ["Sr", 0.3372, 0.5235, 0.6294], ["Sr", 0.8215, 0.5098, 0.8666], ["O", 0.1974, 0.8668, 0.91], ["Sr", 0.5389, 0.8741, 0.9377], ["Sr", 0.4785, 0.0696, 0.7541], ["O", 0.3437, 0.6852, 0.9645], ["Sr", 0.393, 0.3654, 0.7028], ["O", 0.8402, 0.143, 0.9074], ["O", 0.0022, 0.0159, 0.5928], ["O", 0.2631, 0.6107, 0.8091], ["O", 0.1566, 0.2416, 0.9091], ["Sr", 0.9416, 0.043, 0.697], ["O", 0.2263, 0.8207, 0.7032], ["Sr", 0.0471, 0.5809, 0.6765], ["O", 0.9984, 0.494, 0.9651], ["Tb", 0.3715, 0.3533, 0.879], ["O", 0.4366, 0.3979, 0.6543], ["Tb", 0.9794, 0.1264, 0.9401], ["Tb", 0.0349, 0.6657, 0.9348], ["O", 0.8274, 0.1558, 0.9662], ["O", 0.9705, 0.5446, 0.7753], ["Tb", 0.9988, 0.8563, 0.6235], ["Tb", 0.2384, 0.9931, 0.6777], ["Sr", 0.212, 0.6375, 0.8614], ["O", 0.237, 0.9642, 0.7733], ["O", 0.868, 0.1871, 0.7213], ["Sr", 0.7398, 0.4987, 0.752], ["O", 0.6481, 0.3555, 0.9655], ["O", 0.9083, 0.518, 0.7166], ["O", 0.179, 0.3223, 0.5934], ["O", 0.1651, 0.8249, 0.9672], ["O", 0.9303, 0.9182, 0.7407], ["Sr", 0.4178, 0.657, 0.7687], ["O", 0.303, 0.5226, 0.7247], ["Sr", 0.4509, 0.2096, 0.8194], ["Tb", 0.6749, 0.859, 0.6375], ["O", 0.1636, 0.8485, 0.5923], ["O", 0.4913, 0.023, 0.9646], ["O", 0.493, 0.4836, 0.5943], ["O", 0.0868, 0.4119, 0.6418], ["Sr", 0.7709, 0.9986, 0.7625], ["O", 0.8562, 0.6634, 0.5938], ["O", 0.274, 0.1458, 0.8559], ["O", 0.9396, 0.368, 0.8434], ["Sr", 0.5729, 0.9278, 0.8261], ["O", 0.8036, 0.7712, 0.6484], ["O", 0.0359, 0.0002, 0.9663], ["O", 0.5266, 0.881, 0.7431], ["Sr", 0.9601, 0.4877, 0.6121], ["Sr", 0.28, 0.4822, 0.9361], ["Sr", 0.2825, 0.0454, 0.9457], ["O", 0.8565, 0.2045, 0.5938], ["Sr", 0.3534, 0.2178, 0.6215], ["O", 0.9998, 0.26, 0.7845], ["Tb", 0.1963, 0.9284, 0.868], ["Sr", 0.7947, 0.3118, 0.9356], ["O", 0.8563, 0.6738, 0.9656], ["Sr", 0.6719, 0.5229, 0.633], ["Sr", 0.06, 0.7832, 0.7388]]}, "structure_after_r2scan": {"lattice_angstrom": [[9.228, 5.328, 0.0], [-9.228, 5.328, 0.0], [0.0, 0.0, 48.981]], "sites_fractional": [["Si", 0.0024, 0.5019, 0.5499], ["Si", 0.1628, 0.8377, 0.5601], ["Si", 0.9963, 0.0004, 0.5604], ["Si", 0.1739, 0.3353, 0.5611], ["Si", 0.33, 0.6648, 0.5607], ["Si", 0.3334, 0.1662, 0.5511], ["Si", 0.4998, 0.5007, 0.562], ["Si", 0.6651, 0.8334, 0.5613], ["Si", 0.5021, 0.0018, 0.5608], ["Si", 0.6664, 0.3307, 0.5613], ["Si", 0.8356, 0.6678, 0.5612], ["Si", 0.8342, 0.17, 0.5614], ["C", 0.1672, 0.6719, 0.5461], ["C", 0.3336, 0.999, 0.5463], ["C", 0.1655, 0.1663, 0.5464], ["C", 0.3349, 0.501, 0.5472], ["C", 0.4978, 0.8327, 0.5476], ["C", 0.5018, 0.3345, 0.5471], ["C", 0.6676, 0.666, 0.5481], ["C", 0.8321, 0.0027, 0.5476], ["C", 0.6682, 0.1678, 0.5472], ["C", 0.8321, 0.4989, 0.5468], ["C", 0.9976, 0.8349, 0.5468], ["C", 0.0044, 0.334, 0.5471], ["Si", 0.1675, 0.6685, 0.5073], ["Si", 0.3333, 0.9991, 0.5074], ["Si", 0.1659, 0.1665, 0.5075], ["Si", 0.3345, 0.5008, 0.5089], ["Si", 0.5004, 0.8331, 0.5091], ["Si", 0.5009, 0.334, 0.5078], ["Si", 0.6667, 0.6673, 0.5093], ["Si", 0.8319, 0.9996, 0.509], ["Si", 0.667, 0.166, 0.5088], ["Si", 0.8321, 0.4997, 0.5076], ["Si", 0.9985, 0.8335, 0.5086], ["Si", 0.0009, 0.3325, 0.5076], ["C", 0.1667, 0.5, 0.4953], ["C", 0.3333, 0.8333, 0.4953], ["C", 0.1667, 1.0, 0.4953], ["C", 0.3333, 0.3333, 0.4953], ["C", 0.5, 0.6667, 0.4953], ["C", 0.5, 0.1667, 0.4953], ["C", 0.6667, 0.5, 0.4953], ["C", 0.8333, 0.8333, 0.4953], ["C", 0.6667, 1.0, 0.4953], ["C", 0.8333, 0.3333, 0.4953], ["C", 0.0, 0.6667, 0.4953], ["C", 0.0, 0.1667, 0.4953], ["Si", 0.1667, 0.5, 0.4567], ["Si", 0.3333, 0.8333, 0.4567], ["Si", 0.1667, 1.0, 0.4567], ["Si", 0.3333, 0.3333, 0.4567], ["Si", 0.5, 0.6667, 0.4567], ["Si", 0.5, 0.1667, 0.4567], ["Si", 0.6667, 0.5, 0.4567], ["Si", 0.8333, 0.8333, 0.4567], ["Si", 0.6667, 1.0, 0.4567], ["Si", 0.8333, 0.3333, 0.4567], ["Si", 0.0, 0.6667, 0.4567], ["Si", 0.0, 0.1667, 0.4567], ["C", 0.1667, 0.6667, 0.4438], ["C", 0.3333, 0.0, 0.4438], ["C", 0.1667, 0.1667, 0.4438], ["C", 0.3333, 0.5, 0.4438], ["C", 0.5, 0.8333, 0.4438], ["C", 0.5, 0.3333, 0.4438], ["C", 0.6667, 0.6667, 0.4438], ["C", 0.8333, 0.0, 0.4438], ["C", 0.6667, 0.1667, 0.4438], ["C", 0.8333, 0.5, 0.4438], ["C", 0.0, 0.8333, 0.4438], ["C", 0.0, 0.3333, 0.4438], ["Si", 0.1667, 0.6667, 0.4053], ["Si", 0.3333, 0.0, 0.4053], ["Si", 0.1667, 0.1667, 0.4053], ["Si", 0.3333, 0.5, 0.4053], ["Si", 0.5, 0.8333, 0.4053], ["Si", 0.5, 0.3333, 0.4053], ["Si", 0.6667, 0.6667, 0.4053], ["Si", 0.8333, 0.0, 0.4053], ["Si", 0.6667, 0.1667, 0.4053], ["Si", 0.8333, 0.5, 0.4053], ["Si", 0.0, 0.8333, 0.4053], ["Si", 0.0, 0.3333, 0.4053], ["C", 1.0, 0.5, 0.3925], ["C", 0.1667, 0.8333, 0.3925], ["C", 0.0, 0.0, 0.3925], ["C", 0.1667, 0.3333, 0.3925], ["C", 0.3333, 0.6667, 0.3925], ["C", 0.3333, 0.1667, 0.3925], ["C", 0.5, 0.5, 0.3925], ["C", 0.6667, 0.8333, 0.3925], ["C", 0.5, 1.0, 0.3925], ["C", 0.6667, 0.3333, 0.3925], ["C", 0.8333, 0.6667, 0.3925], ["C", 0.8333, 0.1667, 0.3925], ["Si", 1.0, 0.5, 0.3539], ["Si", 0.1667, 0.8333, 0.3539], ["Si", 0.0, 0.0, 0.3539], ["Si", 0.1667, 0.3333, 0.3539], ["Si", 0.3333, 0.6667, 0.3539], ["Si", 0.3333, 0.1667, 0.3539], ["Si", 0.5, 0.5, 0.3539], ["Si", 0.6667, 0.8333, 0.3539], ["Si", 0.5, 1.0, 0.3539], ["Si", 0.6667, 0.3333, 0.3539], ["Si", 0.8333, 0.6667, 0.3539], ["Si", 0.8333, 0.1667, 0.3539], ["C", 0.1667, 0.6667, 0.341], ["C", 0.3333, 0.0, 0.341], ["C", 0.1667, 0.1667, 0.341], ["C", 0.3333, 0.5, 0.341], ["C", 0.5, 0.8333, 0.341], ["C", 0.5, 0.3333, 0.341], ["C", 0.6667, 0.6667, 0.341], ["C", 0.8333, 0.0, 0.341], ["C", 0.6667, 0.1667, 0.341], ["C", 0.8333, 0.5, 0.341], ["C", 0.0, 0.8333, 0.341], ["C", 0.0, 0.3333, 0.341], ["H", 0.1667, 0.6667, 0.3191], ["H", 0.3333, 0.0, 0.3191], ["H", 0.1667, 0.1667, 0.3191], ["H", 0.3333, 0.5, 0.3191], ["H", 0.5, 0.8333, 0.3191], ["H", 0.5, 0.3333, 0.3191], ["H", 0.6667, 0.6667, 0.3191], ["H", 0.8333, 0.0, 0.3191], ["H", 0.6667, 0.1667, 0.3191], ["H", 0.8333, 0.5, 0.3191], ["H", 0.0, 0.8333, 0.3191], ["H", 0.0, 0.3333, 0.3191], ["Si", 0.9993, 0.4967, 0.9989], ["Si", 0.1621, 0.8258, 0.0003], ["Si", 0.005, 0.9944, 0.9997], ["Si", 0.1609, 0.3296, 0.0004], ["Si", 0.335, 0.6713, 0.9982], ["Si", 0.3333, 0.1675, 0.0093], ["Si", 0.4904, 0.4951, 0.9999], ["Si", 0.6708, 0.8281, 0.9977], ["Si", 0.5021, 0.0052, 0.9979], ["Si", 0.665, 0.3377, 0.9986], ["Si", 0.8384, 0.6662, 0.9993], ["Si", 0.8317, 0.1634, 0.9997], ["C", 0.1667, 0.6637, 0.0127], ["C", 0.3319, 0.9978, 0.0124], ["C", 0.1655, 0.1654, 0.0139], ["C", 0.3283, 0.5, 0.0124], ["C", 0.5045, 0.8371, 0.011], ["C", 0.4996, 0.3341, 0.0138], ["C", 0.6653, 0.661, 0.0117], ["C", 0.836, 0.9967, 0.0117], ["C", 0.6661, 0.1692, 0.0118], ["C", 0.8338, 0.4988, 0.0125], ["C", 0.0004, 0.8307, 0.0137], ["C", 0.9968, 0.3304, 0.013], ["Si", 0.166, 0.6652, 0.0509], ["Si", 0.3331, 0.9987, 0.052], ["Si", 0.1654, 0.1665, 0.0525], ["Si", 0.3321, 0.5009, 0.0509], ["Si", 0.5017, 0.8344, 0.0502], ["Si", 0.5012, 0.3346, 0.0524], ["Si", 0.6664, 0.6659, 0.0506], ["Si", 0.8333, 0.9985, 0.0506], ["Si", 0.6672, 0.1673, 0.0506], ["Si", 0.8338, 0.4995, 0.0508], ["Si", 0.9991, 0.832, 0.0515], ["Si", 0.9993, 0.3336, 0.0511], ["C", 0.1667, 0.5, 0.0641], ["C", 0.3333, 0.8333, 0.0641], ["C", 0.1667, 1.0, 0.0641], ["C", 0.3333, 0.3333, 0.0641], ["C", 0.5, 0.6667, 0.0641], ["C", 0.5, 0.1667, 0.0641], ["C", 0.6667, 0.5, 0.0641], ["C", 0.8333, 0.8333, 0.0641], ["C", 0.6667, 1.0, 0.0641], ["C", 0.8333, 0.3333, 0.0641], ["C", 0.0, 0.6667, 0.0641], ["C", 0.0, 0.1667, 0.0641], ["Si", 0.1667, 0.5, 0.1028], ["Si", 0.3333, 0.8333, 0.1028], ["Si", 0.1667, 1.0, 0.1028], ["Si", 0.3333, 0.3333, 0.1028], ["Si", 0.5, 0.6667, 0.1028], ["Si", 0.5, 0.1667, 0.1028], ["Si", 0.6667, 0.5, 0.1028], ["Si", 0.8333, 0.8333, 0.1028], ["Si", 0.6667, 1.0, 0.1028], ["Si", 0.8333, 0.3333, 0.1028], ["Si", 0.0, 0.6667, 0.1028], ["Si", 0.0, 0.1667, 0.1028], ["C", 0.1667, 0.6667, 0.1157], ["C", 0.3333, 0.0, 0.1157], ["C", 0.1667, 0.1667, 0.1157], ["C", 0.3333, 0.5, 0.1157], ["C", 0.5, 0.8333, 0.1157], ["C", 0.5, 0.3333, 0.1157], ["C", 0.6667, 0.6667, 0.1157], ["C", 0.8333, 0.0, 0.1157], ["C", 0.6667, 0.1667, 0.1157], ["C", 0.8333, 0.5, 0.1157], ["C", 0.0, 0.8333, 0.1157], ["C", 0.0, 0.3333, 0.1157], ["Si", 0.1667, 0.6667, 0.1542], ["Si", 0.3333, 0.0, 0.1542], ["Si", 0.1667, 0.1667, 0.1542], ["Si", 0.3333, 0.5, 0.1542], ["Si", 0.5, 0.8333, 0.1542], ["Si", 0.5, 0.3333, 0.1542], ["Si", 0.6667, 0.6667, 0.1542], ["Si", 0.8333, 0.0, 0.1542], ["Si", 0.6667, 0.1667, 0.1542], ["Si", 0.8333, 0.5, 0.1542], ["Si", 0.0, 0.8333, 0.1542], ["Si", 0.0, 0.3333, 0.1542], ["C", 1.0, 0.5, 0.167], ["C", 0.1667, 0.8333, 0.167], ["C", 0.0, 0.0, 0.167], ["C", 0.1667, 0.3333, 0.167], ["C", 0.3333, 0.6667, 0.167], ["C", 0.3333, 0.1667, 0.167], ["C", 0.5, 0.5, 0.167], ["C", 0.6667, 0.8333, 0.167], ["C", 0.5, 1.0, 0.167], ["C", 0.6667, 0.3333, 0.167], ["C", 0.8333, 0.6667, 0.167], ["C", 0.8333, 0.1667, 0.167], ["Si", 1.0, 0.5, 0.2056], ["Si", 0.1667, 0.8333, 0.2056], ["Si", 0.0, 0.0, 0.2056], ["Si", 0.1667, 0.3333, 0.2056], ["Si", 0.3333, 0.6667, 0.2056], ["Si", 0.3333, 0.1667, 0.2056], ["Si", 0.5, 0.5, 0.2056], ["Si", 0.6667, 0.8333, 0.2056], ["Si", 0.5, 1.0, 0.2056], ["Si", 0.6667, 0.3333, 0.2056], ["Si", 0.8333, 0.6667, 0.2056], ["Si", 0.8333, 0.1667, 0.2056], ["C", 0.1667, 0.6667, 0.2185], ["C", 0.3333, 0.0, 0.2185], ["C", 0.1667, 0.1667, 0.2185], ["C", 0.3333, 0.5, 0.2185], ["C", 0.5, 0.8333, 0.2185], ["C", 0.5, 0.3333, 0.2185], ["C", 0.6667, 0.6667, 0.2185], ["C", 0.8333, 0.0, 0.2185], ["C", 0.6667, 0.1667, 0.2185], ["C", 0.8333, 0.5, 0.2185], ["C", 0.0, 0.8333, 0.2185], ["C", 0.0, 0.3333, 0.2185], ["H", 0.1667, 0.6667, 0.2403], ["H", 0.3333, 0.0, 0.2403], ["H", 0.1667, 0.1667, 0.2403], ["H", 0.3333, 0.5, 0.2403], ["H", 0.5, 0.8333, 0.2403], ["H", 0.5, 0.3333, 0.2403], ["H", 0.6667, 0.6667, 0.2403], ["H", 0.8333, 0.0, 0.2403], ["H", 0.6667, 0.1667, 0.2403], ["H", 0.8333, 0.5, 0.2403], ["H", 0.0, 0.8333, 0.2403], ["H", 0.0, 0.3333, 0.2403], ["O", 0.4207, 0.0692, 0.6517], ["O", 0.347, 0.8962, 0.8481], ["Sr", 0.7359, 0.2586, 0.6967], ["O", 0.1412, 0.3012, 0.9678], ["Sr", 0.6344, 0.5818, 0.8203], ["O", 0.4568, 0.7432, 0.6541], ["Tb", 0.8511, 0.3217, 0.8026], ["O", 0.4942, 0.5547, 0.9102], ["O", 0.3953, 0.4016, 0.7989], ["O", 0.8056, 0.4084, 0.6505], ["O", 0.5725, 0.412, 0.8579], ["O", 0.1095, 0.0612, 0.6468], ["Sr", 0.6588, 0.1695, 0.6288], ["O", 0.4959, 0.0132, 0.5932], ["O", 0.6797, 0.8142, 0.9644], ["Sr", 0.0478, 0.3902, 0.7415], ["O", 0.1078, 0.7734, 0.6492], ["Sr", 0.1324, 0.0915, 0.7583], ["O", 0.6729, 0.3418, 0.594], ["Sr", 0.4068, 0.7316, 0.7034], ["O", 0.6414, 0.1141, 0.7926], ["Tb", 0.0045, 0.1841, 0.627], ["Tb", 0.0222, 0.3003, 0.8821], ["O", 0.2979, 0.6509, 0.5928], ["O", 0.0659, 0.4957, 0.9044], ["O", 0.0239, 0.7233, 0.8495], ["O", 0.1919, 0.0983, 0.7093], ["O", 0.8115, 0.538, 0.9154], ["O", 0.5567, 0.2672, 0.7265], ["Sr", 0.3315, 0.8367, 0.6251], ["O", 0.6628, 0.8338, 0.5939], ["O", 0.64, 0.7776, 0.7967], ["O", 0.4667, 0.4731, 0.9674], ["Tb", 0.6572, 0.5706, 0.9412], ["Tb", 0.2041, 0.3931, 0.8155], ["Sr", 0.1209, 0.7249, 0.804], ["O", 0.7099, 0.4201, 0.804], ["O", 0.8008, 0.0715, 0.652], ["O", 0.246, 0.4336, 0.86], ["Sr", 0.3335, 0.513, 0.6288], ["Sr", 0.8274, 0.4997, 0.8674], ["O", 0.1896, 0.8662, 0.9096], ["Sr", 0.5392, 0.8689, 0.9376], ["Sr", 0.4578, 0.0369, 0.752], ["O", 0.3441, 0.6851, 0.9651], ["Sr", 0.3902, 0.34, 0.702], ["O", 0.8439, 0.1449, 0.9077], ["O", 0.0012, 0.0124, 0.5933], ["O", 0.2834, 0.6243, 0.8093], ["O", 0.1636, 0.2444, 0.9099], ["Sr", 0.9351, 0.0168, 0.6962], ["O", 0.2258, 0.8015, 0.7038], ["Sr", 0.0393, 0.5621, 0.6761], ["O", 0.9988, 0.4931, 0.9656], ["Tb", 0.3769, 0.362, 0.8805], ["O", 0.4312, 0.3828, 0.6534], ["Tb", 0.9825, 0.1277, 0.9408], ["Tb", 0.0306, 0.6643, 0.9353], ["O", 0.8277, 0.1556, 0.9666], ["O", 0.9722, 0.5179, 0.7747], ["Tb", 0.9931, 0.8472, 0.6237], ["Tb", 0.232, 0.972, 0.6779], ["Sr", 0.2104, 0.6417, 0.8635], ["O", 0.2186, 0.9315, 0.7728], ["O", 0.8684, 0.163, 0.7218], ["Sr", 0.7327, 0.4594, 0.7539], ["O", 0.6486, 0.355, 0.966], ["O", 0.9053, 0.4915, 0.717], ["O", 0.175, 0.318, 0.5937], ["O", 0.1654, 0.8243, 0.9675], ["O", 0.9185, 0.8884, 0.7398], ["Sr", 0.4306, 0.6224, 0.7685], ["O", 0.3079, 0.4959, 0.7252], ["Sr", 0.4675, 0.2266, 0.8214], ["Tb", 0.6701, 0.8522, 0.6375], ["O", 0.1639, 0.8486, 0.5926], ["O", 0.491, 0.0197, 0.9649], ["O", 0.4922, 0.4817, 0.5944], ["O", 0.0831, 0.4036, 0.6424], ["Sr", 0.7624, 0.9762, 0.7618], ["O", 0.8521, 0.6583, 0.5939], ["O", 0.2714, 0.1556, 0.8553], ["O", 0.9558, 0.3719, 0.8435], ["Sr", 0.5174, 0.8872, 0.8171], ["O", 0.7983, 0.7643, 0.65], ["O", 0.0376, 0.9999, 0.967], ["O", 0.5174, 0.8524, 0.7442], ["Sr", 0.9555, 0.4794, 0.6118], ["Sr", 0.2767, 0.4844, 0.9368], ["Sr", 0.2822, 0.0416, 0.9456], ["O", 0.8531, 0.1989, 0.5942], ["Sr", 0.3456, 0.202, 0.6211], ["O", 0.0241, 0.2559, 0.7859], ["Tb", 0.1875, 0.9323, 0.8673], ["Sr", 0.7952, 0.3121, 0.9359], ["O", 0.8577, 0.6742, 0.9663], ["Sr", 0.6673, 0.5147, 0.6327], ["Sr", 0.0482, 0.7512, 0.7379]]}, "definitions": "The barrier for holes is the channel's valence edge less the insulator's, and that for electrons is the insulator's conduction edge less the channel's. By our own rule, the glass's valence edge passes over one filled level for every 20 anions, which in oxides usually puts it 0.2 to 0.7 eV under the highest, and with nitrogen can put it further. Its conduction edge passes over up to as many empty levels that are spread over fewer than ten atoms.", "run_times": ["r²SCAN and HSE06 on the channel's crystal in our DFT code (8 atoms): 8 s on 16 vCPUs (Intel Xeon).", "melt, quench and vibrations of the glass with PET-MAD, 6 runs (99 atoms): 1,376 to 3,976 s each on 4 vCPUs (AMD EPYC).", "r²SCAN relaxation of the glass in our DFT code, 6 runs (99 atoms): 229 to 599 s each on 16 vCPUs (Intel Xeon).", "levels of the glass in our DFT code, once with HSE06 and twice with dielectric-dependent PBE0, 6 runs (99 atoms): 344 to 666 s each on 16 vCPUs (Intel Xeon).", "melt and quench of the insulator on the channel with PET-MAD, 10 runs (266 atoms): 1,150 to 1,817 s each on 16 vCPUs (AMD EPYC).", "r²SCAN relaxation of the stack in our DFT code, 10 runs (362 atoms): 271 to 878 s each on 16 vCPUs (Intel Xeon)."]}